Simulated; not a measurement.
{"formula": "InP", "space_group": "F-43m", "property": "point defect", "of": {"defect": "interstitial O"}, "method": {"name": "HSE06 supercell at one k-point, with the atoms relaxed from where r²SCAN+rVV10 left them after a search in PBEsol, and corrected for its size, with r²SCAN+rVV10's changes of energy in a larger supercell of 128 atoms", "program": "VASP 6.6.1, with our DFT code for the band gap and the permittivities, and pydefect 0.10.1 for the correction", "known_error": "This sort of defect wasn't checked systematically, but donors' levels deeper than 0.1 eV were 0.3 eV from measured ones on average, and anion vacancies' 0.5 eV; those tests had no larger supercell and no relaxation in the hybrid. This method failed a later check on impurities of many sorts, though it would have passed without the cases in Ge. It missed 11 of 52 measured levels, and we allowed at most a fifth. With each missed one put at a band edge, it was off by 17% of the gap on average, and a guess of mid-gap by 24%. That leaves out 54 more, which it hadn't settled or hadn't been run for. Of the 33 in hosts other than Ge it missed 2, and was off by 9%, against that guess's 24%."}, "notes": ["Charges from 0 to −2 were calculated, in a supercell of 54 atoms whose images lie 12.5 Å apart. There, at one mean-value k-point, away from Γ, VASP relaxed eleven defect structures with PBEsol, and then, with r²SCAN+rVV10, the best at each charge that the defect held. A relaxation stops, often at its first step in the second functional, once it is predicted to gain under 4 meV more in the first or 8 meV in the second, and that gain is counted. One that runs out of steps may have up to 50 meV left. The size correction (after Kumagai and Oba) uses a static permittivity of 12.5.", "Only its likeliest places were calculated, so a lower one may have been missed. Only the nearest neighbours are listed, so longer bonds may be left out."], "caution": "The crystal's structure or ground state is in some doubt; see the notes after the results.", "structure": {"cell": {"a": 5.886}, "sites": [["In", "4a", 0, 0, 0], ["P", "4c", 0.25, 0.25, 0.25]], "relaxed_in": "r²SCAN+rVV10", "starting_structure": "a measured one from the Crystallography Open Database"}, "values": {"host_band_gap_eV": 1.42, "stable_charges": [0], "further_charges_may_be_stable": true, "transition_levels": []}, "ground_state": {"method": "r²SCAN+rVV10", "program": "our DFT code", "energy_above_hull_meV_per_atom": 0, "magnetic_order": "none"}, "notes_on_the_results": {"notes": ["VASP then relaxed the perfect cell and two of the defect's structures in HSE06, on the same lattice but without dispersion forces. The perfect cell's atoms hardly moved. The valence-band top is the perfect cell's highest level, moved by r²SCAN's step from its k-point to the true top, and the gap of 1.4 eV is HSE06's by our DFT code.", "With r²SCAN+rVV10, VASP also relaxed the states that are stable or nearly so in a larger supercell, of 128 atoms whose images lie 16.6 Å apart, and corrected them likewise. That changed their energies by +0.15 eV at 0. HSE06 wasn't run in that cell, and its energies at those charges are given the same changes.", "The defect is neutral at every Fermi level, with no level found in the gap. No positive state was found to be stable in the gap. No negative state was found to be stable in the gap (though the crossing (0/−2) lies only 0.39 eV inside the conduction band).", "Counting from the valence-band top, the study from r²SCAN+rVV10's energies, in the same gap, has no level in the gap.", "At a charge of 0, it has 1 P at 1.59 Å.", "At a charge of −2 it can rearrange, but the best such structure that was found misses being stable by 0.79 eV where it comes nearest: it has 4 In at 2.23 Å.", "The defect's own relaxation in HSE06 gained 0.03 eV at 0 and 0.01 eV at −2.", "No run was made at a positive charge, since the search stops where PBEsol shows no level of the defect's own for more holes, so such a state isn't ruled out.", "The functionals r²SCAN+rVV10 and HSE06 agree that this defect stays neutral, with no donor or acceptor level. Further charges may be stable in each. These results aren't independent: the hybrid starts from r²SCAN+rVV10's structures and spins and tries no other charge, and r²SCAN+rVV10 takes HSE06's band edges. The defect wasn't calculated in DD-RSH-CAM.", "Across a series of dopants between the atoms in this crystal, r²SCAN+rVV10, HSE06 and DD-RSH-CAM agree on the trend of the levels that all three give as values. Among 13 dopants, 31 pairs of those levels have the same charges and lie at least 5% of the gap apart in some functional, and all three put 31 of these pairs in the same order. That leaves out any level that one of them doesn't settle, on which they may agree less. On whether a dopant can turn positive, negative, both or neither anywhere in the gap, they agree for 12 of the 13 whose stable charges all three give.", "The remaining notes are on the crystal's structure and ground state.", "At its size, the gap in r²SCAN+rVV10 is typically 20 to 40% too narrow, by our tests, and can be under half the real one."]}, "run_times": {"this_property": ["Our DFT code, r²SCAN single point, 2 runs (2 atoms): 2 s (6×6×6 k-mesh) and 3 s (9×9×9 k-mesh) on 4 vCPUs (Intel Xeon).", "Our DFT code, r²SCAN single point with band energies, 3 runs (2 atoms): from 4 s (7×7×7 k-mesh, bands at 4 k-points) to 7 s (6×6×6 k-mesh, bands at 45 k-points) on 4 vCPUs, summing to 17 s.", "Our DFT code, HSE06 single point with band energies (2 atoms, 7×7×7 k-mesh, bands at 2 k-points): 11 s on 16 vCPUs (AMD EPYC).", "Our DFT code, r²SCAN DFPT Γ-point phonons, permittivity and Born charges with their ground state (2 atoms, 432 k-points, 2,000-point k-mesh for the density and further k-points of its own for the field's response): 14 s on 4 vCPUs (AMD EPYC).", "pydefect, finite-size charge corrections, 7 runs: 1 to 2 s each on 4 vCPUs, summing to 13 s.", "Its runs, timed or not, include those on the perfect crystal, and the semilocal search for the defect's structures."]}}